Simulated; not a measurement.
{"formula": "MnTiO3", "space_group": "Cmcm", "property": "phonon spectrum", "method": {"name": "harmonic phonons by finite displacements in r²SCAN+U", "program": "The DFT code for the forces and phonopy 4.13 for the interpolation, with our own scripts for the force constants and sums", "known_error": "In our tests of r²SCAN on magnetic insulators, mostly with a U, the highest optical frequency at Γ, without any longitudinal shift, was typically 1% from the measured one and at worst 35% (17 crystals), and the entropy, which lacks the spins' part, up to 22% too low (4)."}, "notes": ["The force constants are from frozen waves at 6 distinct wavevectors, on a superlattice that is at least 10 Å across.", "The LO–TO splitting is from Born charges and ε∞ found by perturbation theory with PBEsol+U, on the crystal as relaxed in PBEsol+U, with a U of 3.9 eV on Mn, so the longitudinal modes and the highest frequency are less sure than the rest.", "The optical frequencies at Γ are without the shift of the longitudinal modes.", "The sums over the modes are given whether or not the crystal survives to each temperature, and leave out anharmonicity, thermal expansion and the spins' part.", "An instability between the calculated wavevectors could be missed, as could a weak one to a uniform strain.", "The Debye temperature is that of a Debye spectrum with the same mean frequency, and can lie far from the usual one, which rests on the sound waves.", "The dispersion's lines are in the reciprocal axes of the conventional cell, and run from Γ up to the wave that doubles the primitive cell. A point with * is interpolated, which is least sure for the lowest branches, and can make a real mode imaginary. At ζ = 0 the longitudinal modes have their shift for that direction.", "Wavevectors q are in the reciprocal axes of the conventional cell. After ≡ comes the shortest equivalent one.", "The remaining notes are on the crystal's structure and ground state.", "In our tests on oxides of divalent Mn or Ni, the gap in r²SCAN with a U was mostly too narrow, by up to 1.8 eV.", "r²SCAN+U can choose the wrong magnetic order, or give one to a crystal that really has none."], "caution": "The crystal's structure or ground state is in some doubt; see the notes after the results.", "structure": {"cell": {"a": 5.413, "b": 10.552, "c": 5.358}, "sites": [["Mn", "4c", 0, 0.087, 0.25], ["Ti", "4c", 0, 0.4352, 0.25], ["O", "4c", 0, 0.2733, 0.25], ["O", "8e", 0.2652, 0, 0]], "relaxed_in": "r²SCAN+U (U = 1.7 eV on Mn and 1.4 eV on Ti)", "starting_structure": "a calculated one from the Open Quantum Materials Database"}, "values": {"has_imaginary_modes": false, "highest_frequency_cm-1": 997, "optical_frequencies_at_gamma_cm-1": [83, 113, 170, 180, 182, 184, 186, 204, 225, 246, 281, 304, 305, 323, 379, 382, 401, 408, 436, 465, 527, 566, 602, 653, 685, 890, 914], "highest_longitudinal_frequency_at_gamma_cm-1": 996, "frequencies_at_zone_boundary_cm-1": {"q = (1, 0, 0) ≡ (0, 1, 0)": [42, 43, 90, 103, 156, 171, 174, 184, 188, 204, 219, 224, 251, 253, 285, 301, 325, 360, 380, 401, 409, 432, 478, 530, 566, 601, 674, 688, 920, 997], "q = (0, 0, 1/2)": [65, 65, 74, 74, 162, 162, 175, 175, 177, 177, 253, 253, 295, 295, 302, 302, 336, 336, 430, 430, 459, 459, 490, 490, 626, 626, 687, 687, 900, 900], "q = (1/2, 1/2, 0)": [71, 83, 94, 103, 162, 162, 168, 172, 183, 205, 229, 251, 261, 263, 304, 304, 347, 371, 400, 411, 420, 448, 475, 541, 584, 631, 642, 687, 915, 928], "q = (1/2, 1/2, 1/2)": [72, 72, 124, 124, 145, 145, 172, 172, 194, 194, 258, 258, 295, 295, 321, 321, 333, 333, 420, 420, 494, 494, 560, 560, 570, 570, 631, 631, 913, 913], "q = (1, 0, 1/2) ≡ (0, 1, 1/2)": [94, 94, 121, 121, 149, 149, 174, 174, 210, 210, 258, 258, 273, 273, 281, 281, 330, 330, 428, 428, 460, 460, 490, 490, 616, 616, 646, 646, 936, 936]}, "dispersion_cm-1": {"(ζ, 0, 0)": {"ζ = 0": [0, 0, 0, 83, 113, 180, 180, 182, 184, 186, 204, 225, 246, 304, 305, 323, 327, 379, 382, 401, 408, 436, 465, 566, 602, 653, 676, 685, 890, 914], "ζ = 1/2*": [63, 69, 100, 115, 144, 162, 171, 176, 182, 206, 244, 260, 261, 269, 274, 305, 352, 369, 400, 411, 420, 451, 475, 541, 586, 615, 676, 679, 899, 935], "ζ = 1": [42, 43, 90, 103, 156, 171, 174, 184, 188, 204, 219, 224, 251, 253, 285, 301, 325, 360, 380, 401, 409, 432, 478, 530, 566, 601, 674, 688, 920, 997]}, "(0, ζ, 0)": {"ζ = 0": [0, 0, 0, 83, 113, 170, 180, 182, 184, 186, 204, 225, 246, 281, 305, 323, 332, 379, 382, 401, 408, 436, 477, 527, 566, 602, 653, 694, 914, 996], "ζ = 1/2*": [27, 29, 98, 102, 117, 166, 168, 182, 186, 187, 204, 225, 248, 282, 312, 314, 316, 366, 381, 401, 408, 434, 477, 527, 567, 601, 662, 693, 918, 997], "ζ = 1": [42, 43, 90, 103, 156, 171, 174, 184, 188, 204, 219, 224, 251, 253, 285, 301, 325, 360, 380, 401, 409, 432, 478, 530, 566, 601, 674, 688, 920, 997]}, "(0, 0, ζ)": {"ζ = 0": [0, 0, 0, 83, 121, 170, 180, 182, 184, 186, 204, 225, 246, 281, 304, 306, 323, 379, 382, 401, 436, 465, 527, 566, 602, 653, 676, 685, 890, 914], "ζ = 1/4*": [32, 36, 79, 103, 122, 166, 174, 180, 182, 184, 234, 243, 254, 276, 306, 312, 315, 394, 406, 408, 426, 456, 508, 545, 609, 644, 681, 686, 893, 910], "ζ = 1/2": [65, 65, 74, 74, 162, 162, 175, 175, 177, 177, 253, 253, 295, 295, 302, 302, 336, 336, 430, 430, 459, 459, 490, 490, 626, 626, 687, 687, 900, 900]}}, "density_of_states": {"bin_width_cm-1": 50, "percent_of_modes": [1, 8, 8, 17, 4, 13, 7, 4, 9, 5, 3, 5, 5, 5, 0, 0, 0, 0, 6, 1]}, "mean_frequency_cm-1": 362, "mean_frequency_by_element_cm-1": {"Mn": 198, "Ti": 361, "O": 416}, "debye_temperature_of_the_mean_frequency_K": 694, "widest_gap_cm-1": 196, "branch_groups": [{"branches": 28, "range_cm-1": [0, 694], "kinetic_energy_percent": {"O": 59, "Mn": 21, "Ti": 20}}, {"branches": 2, "range_cm-1": [890, 997], "kinetic_energy_percent": {"O": 80, "Ti": 20}}], "zero_point_energy_meV_per_atom": 67.3, "vibrational_free_energy_meV_per_atom": {"50 K": 67, "100 K": 65, "200 K": 56, "298 K": 39, "600 K": -50, "1000 K": -222}, "vibrational_entropy_J_per_K_mol_atoms": {"50 K": 1.4, "100 K": 5.2, "200 K": 13.3, "298 K": 20.1, "600 K": 35.0, "1000 K": 47.1}, "isochoric_heat_capacity_J_per_K_mol_atoms": {"50 K": 3.1, "100 K": 8.2, "200 K": 15.3, "298 K": 19.0, "600 K": 23.0, "1000 K": 24.2}, "isochoric_specific_heat_at_298_K_J_per_g_K": 0.63, "mean_on_site_force_constant_N_per_m": {"Mn": 156, "Ti": 501, "O": 217}, "rms_displacement_along_one_axis_at_298_K_Å": {"Mn": 0.092, "Ti": 0.084, "O": 0.115}, "rms_displacement_along_one_axis_at_0_K_Å": {"Mn": 0.045, "Ti": 0.04, "O": 0.064}, "rms_displacement_by_axis_at_298_K_Å": {"Mn": {"a": 0.089, "b": 0.094, "c": 0.094}, "Ti": {"a": 0.084, "b": 0.09, "c": 0.075}, "O": {"a": 0.117, "b": 0.113, "c": 0.114}}}, "measured": ["Measured on MnTiO3 (R-3): heat capacity 99.82 J/(mol K) (298 K).", "Measured on MnTiO3 (ilmenite, R-3): highest zone-centre phonon 684 cm⁻¹ (ceramic, 300 K, Raman spectroscopy).", "Measured on MnTiO3 (trigonal, R-3): standard entropy 105 J/(mol K) (298 K).", "Measured on MnTiO3 (R-3): standard entropy 104.9 J/(mol K) (298.15 K, evaluated compilation).", "Measured on MnTiO3 (R-3): standard entropy 105.86 J/(mol K) (298 K)."], "ground_state": {"method": "r²SCAN+U", "program": "dft", "energy_above_hull_meV_per_atom": 86, "magnetic_order": "antiferromagnetic"}, "notes_on_the_results": {"notes": ["The zone's boundary is listed only where a wave doubles the cell. The softest mode there has 47% of its kinetic energy on Mn, 29% on Ti and 25% on O, and moves the atoms mostly along c.", "The forces are those of its calculated antiferromagnetic order at 0 K.", "The remaining notes are on the crystal's structure and ground state.", "The crystal lies 86 meV per atom above another structure of this formula, a measured one (COD 9007384) in space group R-3.", "In rougher runs, whose k-points may differ, another magnetic order lies only 1.2 meV per Mn above the one that is given, and has a gap in r²SCAN+U that is about 0.4 eV wider."]}, "run_times": {"this_property": ["r²SCAN+U single point (20 atoms, 64 k-points, spin-polarised): 25 s on 4 vCPUs (AMD EPYC).", "r²SCAN+U single point, 42 runs (spin-polarised): from 11 s (20 atoms, 64 k-points) to 1.7 min (40 atoms, 32 k-points) on 16 vCPUs, summing to 20 min.", "PBEsol+U single point (20 atoms, 36 k-points, spin-polarised): 12 s on 4 vCPUs (Intel Xeon).", "PBEsol+U single point (20 atoms, 144 k-points, spin-polarised): 11 s on 16 vCPUs (AMD EPYC).", "PBEsol+U relaxation (20 atoms, 36 k-points, spin-polarised, 5 steps): 9 s on 16 vCPUs (Intel Xeon).", "PBEsol+U single point with band energies, 2 runs (20 atoms, 144 k-points, spin-polarised): 8 s (bands at 15 k-points) and 53 s (bands at 72 k-points) on 16 vCPUs.", "PBEsol+U DFPT permittivity and Born charges with their ground state (20 atoms, 48 k-points, further k-points of its own for the field's response, spin-polarised): 87 s on 16 vCPUs (Intel Xeon).", "phonopy, phonon spectrum and thermal properties from given force constants (10 atoms): 3 s on 4 vCPUs (AMD EPYC).", "phonopy, phonon density of states from given force constants (10 atoms): 2 s on 4 vCPUs (AMD EPYC).", "phonopy, phonon dispersion from given force constants (10 atoms): 1 s on 4 vCPUs (AMD EPYC).", "Together these used 6.1 vCPU-hours."]}}